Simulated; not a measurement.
{"formula": "InBr3", "space_group": "R-3", "property": "point defect", "of": {"defect": "Sn on In's site"}, "method": {"name": "r²SCAN+rVV10 supercell at one k-point, searched from several starting structures in PBEsol, corrected for its size, and set against HSE06's band edges", "program": "VASP 6.6.1, with our DFT code for the band edges and the permittivity, and pydefect 0.10.1 for the correction"}, "notes": ["Charges from +1 to −1 were calculated, in a supercell of 48 atoms whose images lie 12.0 Å apart. There, at one mean-value k-point, away from Γ, VASP relaxed eight defect structures with PBEsol, and then, with r²SCAN+rVV10, the best at each charge that the defect held. A relaxation stops, often at its first step in the second functional, once it is predicted to gain under 4 meV more in the first or 8 meV in the second, and that gain is counted. One that runs out of steps may have up to 50 meV left. The size correction (after Kumagai and Oba) uses a static permittivity of 4.3 to 8.5 by axis.", "The remaining notes are on the crystal's structure and ground state.", "The gap of a halide in r²SCAN+rVV10 is typically 25 to 35% too narrow, by our tests."], "caution": "Some of these results are doubtful; see the notes after them.", "structure": {"cell": {"a": 6.721, "c": 18.9}, "sites": [["In", "6c", 0, 0, 0.1662], ["Br", "18f", 0.0011, 0.3467, 0.418]], "relaxed_in": "r²SCAN+rVV10", "starting_structure": "a calculated one from the Open Quantum Materials Database"}, "values": {"host_band_gap_eV": 3.81, "stable_charges": [1, 0, -1], "transition_levels": [{"charges": "+1/0", "above_valence_band_eV": 2.14, "below_conduction_band_eV": 1.67}, {"charges": "0/-1", "above_valence_band_eV": 2.46, "below_conduction_band_eV": 1.34}], "formation_energy_with_fermi_level_at_valence_band_top_eV": {"+1": -1.24, "0": 0.9, "-1": 3.36}, "formation_energy_with_fermi_level_in_mid_gap_eV": 0.66, "growth_for_these_energies": {"favours_the_defect": "most", "chemical_potentials_from_elements_at_0_K_eV": {"Sn": -0.34, "In": -0.79}, "in_equilibrium_with": ["Br₂ gas at 1000 K and 1 bar", "solid SnBr₂ from the Materials Project"]}, "unpaired_electrons": {"+1": 0, "0": 1, "-1": 0}, "capture_of_a_carrier": {"charge_before": 0, "captures": "hole", "zero_phonon_line_eV": 2.14, "relaxation_energy_eV": 0.7, "mean_phonon_energy_meV": 17, "huang_rhys_factor": 40.8, "classical_barrier_to_nonradiative_capture_eV": 0.74, "emission_peak_if_radiative_eV": 1.44, "emission_width_at_300_K_eV": 0.46}}, "ground_state": {"method": "r²SCAN+rVV10", "program": "our DFT code", "energy_above_hull_meV_per_atom": 0, "magnetic_order": "none"}, "notes_on_the_results": {"notes": ["Aligned by the mean electrostatic potential, HSE06's valence-band top lies 0.45 eV below r²SCAN+rVV10's, and its conduction-band bottom 0.19 eV above r²SCAN+rVV10's, whose gap is 3.17 eV with the supercell's settings. Unless it is said below, a deep level stays put while those edges move, so its depth changes by that edge's shift.", "At a charge of +1, it has 6 Br at 2.63 Å, where In had 6 Br at 2.69 Å. At a charge of 0, with one unpaired electron and 35% of the atoms' spin on one Sn, it has 6 Br at 2.76 to 2.79 Å, where In had 6 Br at 2.69 Å. At a charge of −1, it has 6 Br at 2.90 to 2.94 Å, where In had 6 Br at 2.69 Å.", "At a charge of 0 the defect can capture a hole from the valence-band top, which frees 2.14 eV. The atoms then move, by 3.8 amu^½ Å in mass-weighted distance, and give 0.70 eV to phonons, so the emission peaks at 1.44 eV. Of that relaxation, 0.19 eV is the correction for the cell's size, mostly for the ions' polarisation beyond it. The motion and its forces are only those within the cell. By the forces that set off that motion, the phonons' mean energy is 17 meV, and so the Huang–Rhys factor is 41. That makes the band 0.26 eV wide at half its height in the cold, and 0.46 eV at 300 K. The two states' parabolas cross 0.74 eV up, which is the classical barrier to capture without light. Any error in HSE06's gap passes into these energies. Stiff modes rule the phonons' mean energy, so the Huang–Rhys factor is a lower bound. The hole is taken from its band's edge, though by this method it first traps itself in this crystal, by 0.57 eV, which would lower the zero-phonon line by as much. In our tests in GaN, this method's emission peaks were 0.15 to 0.9 eV too low.", "Br₂ is taken as no richer than at 1000 K and 1 bar, and all else is at 0 K. With the Fermi level less than 1.24 eV above the valence-band top, or less than 0.45 eV below the conduction-band bottom, its energy is below zero, so it would form until it had pushed the Fermi level back.", "Only the nearest neighbours are listed, so longer bonds may be left out. HSE06 often makes so wide a gap too narrow, by a few tenths of an eV or, in the widest, by over 2 eV, so levels may lie further from one edge or both than is given, and one just inside the true gap may be missed. The edges' error also passes into the formation energies of charged states, and of those with a shallow or localised carrier."], "on_the_method": {"known_error": "Twenty donors' levels were 0.15 eV from measured ones on average, but the seven deeper than 0.1 eV were 0.4 off and the worst 1.4; formation energies were 0.5 eV off for Schottky and Frenkel pairs, nearly all in halides, and a like calculation of neutral oxygen vacancies was 0.8 eV off."}}, "run_times": {"this_property": ["Our DFT code, r²SCAN single point, 2 runs (8 atoms): 6 s (50 k-points) and 9 s (196 k-points) on 4 vCPUs (Intel Xeon).", "Our DFT code, r²SCAN single point with band energies, 4 runs (8 atoms): from 6 s (50 k-points, bands at 18 k-points) to 8 s (50 k-points, bands at 41 k-points) on 4 vCPUs (Intel Xeon), summing to 27 s.", "Our DFT code, HSE06 single point with band energies (8 atoms, 25 k-points, bands at 5 k-points): 52 s on 16 vCPUs (Intel Xeon).", "Our DFT code, r²SCAN DFPT Γ-point phonons, permittivity and Born charges with their ground state (8 atoms, 50 k-points, further k-points of its own for the field's response): 34 s on 16 vCPUs (Intel Xeon).", "pydefect, finite-size charge corrections, 9 runs: 2 to 3 s each on 4 vCPUs (AMD EPYC), summing to 22 s.", "Its runs, timed or not, include those on the perfect crystal, and any on an element, but not those behind its hull of competing phases."]}}